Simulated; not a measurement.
{"formula": "Mg2IrIn", "space_group": "P4/mmm", "property": "relaxed structure and formation energy", "method": {"name": "r²SCAN", "program": "our DFT code", "known_error": "On alloys and other crystals with few anions or none in our tests, it missed measured formation enthalpies by 0.05 eV per atom and volumes by 1.5% on average. Its competing phases and elements may have used any of our builds. Put on one zero, their energies agreed within 0.13 meV per atom in nine of ten, but about one magnetic run in fifty ended in another state."}, "notes": ["A learned potential took the relaxation's first steps, and DFT finished it. No distortion of lower symmetry was looked for, except any that an order of spins or orbitals brings, so the crystal may be unstable against one.", "The values with spin–orbit coupling rest on a further run, with no atom moved. All the others leave it out. In our tests on six compounds, our DFT code and VASP differed by 0.01 eV per atom on average in the coupling's effect on the formation energy.", "The hull is built from a list of measured and predicted phases of these elements, in the same method. Most of those were relaxed by a learned potential and then loosely by DFT, which in a few left the potential's cell as it was.", "In our tests the cohesive energies of 22 transition metals missed by 0.4 eV per atom on average, and a compound carries its elements' errors in proportion.", "The states at the Fermi level are averaged over about 0.1 eV.", "The formation energy is relative to hcp Mg, fcc Ir and tetragonal In."], "structure": {"cell": {"a": 3.184, "c": 7.24}, "sites": [["Mg", "2g", 0, 0, 0.1989], ["Ir", "1c", 0.5, 0.5, 0], ["In", "1d", 0.5, 0.5, 0.5]], "relaxed_in": "r²SCAN", "before_relaxation": {"source": "a calculated one from the Alexandria database", "space_group": "P4/mmm", "cell": {"a": 3.193, "c": 7.415}, "sites": [["Mg", "2g", 0, 0, 0.198], ["Ir", "1c", 0.5, 0.5, 0], ["In", "1d", 0.5, 0.5, 0.5]]}}, "values": {"formation_energy_eV_per_atom": -0.306, "energy_above_hull_meV_per_atom": 73, "cohesive_energy_eV_per_atom": 3.54, "band_gap_eV": 0.0, "states_at_fermi_level_per_eV_per_atom": 0.3, "unenhanced_sommerfeld_coefficient_mJ_per_K2_per_mol_of_atoms": 0.72, "density_g_per_cm3": 8.05, "volume_Å3_per_atom": 18.34, "magnetic_order": "none", "formation_energy_with_spin_orbit_eV_per_atom": -0.292, "band_gap_with_spin_orbit_eV": 0.0, "states_at_fermi_level_with_spin_orbit_per_eV_per_atom": 0.31, "dimensions_of_bonding": 3, "is_polar": false, "nearest_neighbours_Å": {"Mg–Ir": 2.67, "Mg–In": 3.13}, "neighbours": {"Mg": "4 Ir at 2.67 Å, 5 Mg (1 at 2.88 and 4 at 3.18 Å) and 4 In at 3.13 Å", "Ir": "8 Mg at 2.67 Å [cube]", "In": "8 Mg at 3.13 Å and 4 In at 3.18 Å"}, "shortest_distances_of_other_pairs_Å": {"Ir–Ir": 3.18, "Ir–In": 3.62}, "lowest_mixture_of_other_formulas": [{"formula": "MgIrIn", "space_group": "P4_2/mmc", "share_of_atoms": 0.536, "formation_energy_eV_per_atom": -0.412, "structure_is_by_analogy": true}, {"formula": "Mg6IrIn2", "space_group": "P-62m", "share_of_atoms": 0.321, "formation_energy_eV_per_atom": -0.241, "structure_is_by_analogy": true}, {"formula": "Mg3Ir", "space_group": "P6_3cm", "share_of_atoms": 0.143, "formation_energy_eV_per_atom": -0.35, "structure_is_from": "the Materials Project"}], "energy_above_that_mixture_meV_per_atom": 42}, "notes_on_the_results": {"notes": ["The crystal lies 73 meV per atom above another structure of this formula, one from OQMD in space group P6_3/mmc. That structure has a formation energy of −0.379 eV per atom and 19.1 Å³ per atom, and is listed with 8 atoms in its primitive cell. On its own mesh of k-points, that structure's gap is zero in r²SCAN.", "No moments survive from a start with parallel spins."]}, "run_times": {"relaxation_and_ground_state": ["The learned potential PET-MAD, first guess at the structure, which DFT may not use (4 atoms): 13 s on 4 vCPUs (AMD EPYC).", "Our DFT code, r²SCAN single point, 3 runs (4 atoms): from 8 s (432 k-points, spin-polarised, light settings) to 11 s (128 k-points, spin-polarised) on 4 vCPUs (Intel Xeon), summing to 28 s.", "Our DFT code, r²SCAN relaxation (4 atoms, 512 k-points, 5 steps): 13 s on 4 vCPUs (Intel Xeon).", "Our DFT code, r²SCAN relaxation (4 atoms, 2,890 k-points, 6 steps): 16 s on 16 vCPUs (Intel Xeon).", "Our DFT code, r²SCAN single point with band energies (4 atoms, 576 k-points, bands at 270 k-points): 15 s on 4 vCPUs (Intel Xeon).", "Our DFT code, r²SCAN single point with density of states (4 atoms, 2,000 k-points): 14 s on 4 vCPUs (Intel Xeon).", "Our DFT code, r²SCAN+SOC single point with density of states (4 atoms, 2,000 k-points): 17 s on 16 vCPUs (Intel Xeon).", "Together these used 14 vCPU-minutes."]}}